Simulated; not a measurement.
{"formula": "CsRb2PdCl5", "space_group": "P4/mbm", "property": "electric field gradients and quadrupole couplings", "method": {"name": "r²SCAN+rVV10", "program": "dft", "known_error": "In our tests on 74 crystals, 83 quadrupole couplings of various elements lay typically 10% from the measured ones, and within 25% four times in five, though small ones can be far off."}, "notes": ["The gradients are for atoms at rest. Vzz is the tensor's principal value of largest size. A coupling is the size of eQVzz/h, for the isotope's tabulated quadrupole moment Q (Stone, IAEA, INDC(NDS)-0833, 2021). A site's number counts its element's sites in the structure's order.", "The remaining notes are on the crystal's structure and ground state.", "In our tests on compounds of Rh, Ir, Pd, Pt or Au with oxygen or a halogen, the gap in r²SCAN+rVV10 was typically 30 to 50% narrower than HSE06's, which may itself be too wide."], "values": {"sites": {"Cs": {"Vzz_1e21_V_per_m2": -3.5, "asymmetry": 0.0, "isotope": "133Cs", "quadrupole_coupling_size_MHz": 0.291, "highest_NQR_line_MHz": 0.062}, "Rb": {"Vzz_1e21_V_per_m2": -4.58, "asymmetry": 0.0, "isotope": "87Rb", "quadrupole_coupling_size_MHz": 14.8, "highest_NQR_line_MHz": 7.4}, "Pd": {"Vzz_1e21_V_per_m2": null}, "Cl1": {"Vzz_1e21_V_per_m2": 0.54, "asymmetry": 0.0, "Vzz_axis": "along c", "isotope": "35Cl", "quadrupole_coupling_size_MHz": 1.06, "highest_NQR_line_MHz": 0.532}, "Cl2": {"Vzz_1e21_V_per_m2": 18.0, "asymmetry": 0.11, "Vzz_axis": "towards a neighbouring Pd", "isotope": "35Cl", "quadrupole_coupling_size_MHz": 35.5, "highest_NQR_line_MHz": 17.8}}}, "structure": {"cell": {"a": 8.603, "c": 7.458}, "sites": [["Cs", "2a", 0, 0, 0], ["Rb", "4h", 0.1646, 0.6646, 0.5], ["Pd", "2d", 0, 0.5, 0], ["Cl", "2b", 0, 0, 0.5], ["Cl", "8k", 0.3645, 0.8645, 0.2162]], "relaxed_in": "r²SCAN+rVV10", "starting_structure": "a guess, made by putting other elements into another crystal's structure, and relaxing or resizing it with learned potentials"}, "ground_state": {"method": "r²SCAN+rVV10", "program": "dft", "energy_above_hull_meV_per_atom": 0, "magnetic_order": "none"}, "notes_on_the_results": {"notes": ["In 10²¹ V/m², Vzz comes out as −18.0 (asymmetry 0.02) at Pd. That isn't given as a value, since it's what is left of large parts that cancel, on which our codes have disagreed.", "By Löwdin's projections, Cl1's p orbital along the axis of Vzz holds 1.89 electrons, and the two across it 1.93 each on average; Cl2's p orbital along the axis of Vzz holds 1.64 electrons, and the two across it 1.93 each on average. These counts move charge from anions to cations, so they compare only between sites with like neighbours, and to about 0.03 electron. In our tests such counts followed large changes of a gradient, but not always those of about 10%."]}, "run_times": {"this_property": ["r²SCAN+rVV10 single point with electric field gradients (18 atoms, 72 k-points): 32 s on 4 vCPUs (Intel Xeon).", "r²SCAN+rVV10 single point (18 atoms, 72 k-points): 32 s on 4 vCPUs (Intel Xeon).", "Together these used 4.3 vCPU-minutes."]}}